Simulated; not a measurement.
{"formula": "KMnAs2O7", "space_group": "P-1", "property": "electric field gradients and quadrupole couplings", "method": {"name": "r²SCAN+U (U = 1.7 eV on Mn)", "program": "dft", "known_error": "In our tests on 74 crystals, none a known magnet or with a U, 83 quadrupole couplings lay typically 10% from the measured ones, but small ones can be far off, and in four salts with nearly degenerate d orbitals Fe's Mössbauer splittings were mostly 1.6 to 3 times too large."}, "notes": ["The gradients are for atoms at rest. Vzz is the tensor's principal value of largest size. A coupling is the size of eQVzz/h, for the isotope's tabulated quadrupole moment Q (Stone, IAEA, INDC(NDS)-0833, 2021). A site's number counts its element's sites in the structure's order.", "The gradients are those of the magnetic state, whose order, uneven filling of the orbitals or slight distortion can give a site a gradient or an asymmetry that the structure's symmetry forbids. Where it makes a site's atoms differ, the largest is given. An NQR line leaves out the hyperfine field of that order, which would split it.", "The remaining notes are on the crystal's structure and ground state.", "In our tests on oxides, the gap in r²SCAN with a U missed measured ones by 0.5 eV on average, and was about as often too wide as too narrow.", "r²SCAN+U can choose the wrong magnetic order, or give one to a crystal that really has none."], "caution": "Some of these results are doubtful; see the notes after them.", "values": {"sites": {"K1": {"Vzz_1e21_V_per_m2": 3.08, "asymmetry": 0.53, "isotope": "39K", "quadrupole_coupling_size_MHz": 4.49, "highest_NQR_line_MHz": 2.35}, "K2": {"Vzz_1e21_V_per_m2": 3.36, "asymmetry": 0.35, "isotope": "39K", "quadrupole_coupling_size_MHz": 4.89, "highest_NQR_line_MHz": 2.49}, "Mn": {"Vzz_1e21_V_per_m2": -3.6, "asymmetry": 0.1, "isotope": "55Mn", "quadrupole_coupling_size_MHz": 28.7, "highest_NQR_line_MHz": 8.6}, "As1": {"Vzz_1e21_V_per_m2": 12.3, "asymmetry": 0.75, "Vzz_axis": "towards a neighbouring O", "isotope": "75As", "quadrupole_coupling_size_MHz": 92.4, "highest_NQR_line_MHz": 50.3}, "As2": {"Vzz_1e21_V_per_m2": 10.8, "asymmetry": 0.62, "Vzz_axis": "towards a neighbouring O", "isotope": "75As", "quadrupole_coupling_size_MHz": 81.1, "highest_NQR_line_MHz": 43.0}, "O1": {"Vzz_1e21_V_per_m2": 13.2, "asymmetry": 0.38, "isotope": "17O", "quadrupole_coupling_size_MHz": 8.19, "highest_NQR_line_MHz": 2.39}, "O2": {"Vzz_1e21_V_per_m2": 14.7, "asymmetry": 0.18, "isotope": "17O", "quadrupole_coupling_size_MHz": 9.11, "highest_NQR_line_MHz": 2.72}, "O3": {"Vzz_1e21_V_per_m2": 13.3, "asymmetry": 0.88, "isotope": "17O", "quadrupole_coupling_size_MHz": 8.24, "highest_NQR_line_MHz": 2.22}, "O4": {"Vzz_1e21_V_per_m2": 12.8, "asymmetry": 0.54, "isotope": "17O", "quadrupole_coupling_size_MHz": 7.9, "highest_NQR_line_MHz": 2.26}, "O5": {"Vzz_1e21_V_per_m2": 12.9, "asymmetry": 0.48, "isotope": "17O", "quadrupole_coupling_size_MHz": 8.01, "highest_NQR_line_MHz": 2.31}, "O6": {"Vzz_1e21_V_per_m2": 13.7, "asymmetry": 0.23, "isotope": "17O", "quadrupole_coupling_size_MHz": 8.51, "highest_NQR_line_MHz": 2.53}, "O7": {"Vzz_1e21_V_per_m2": 14.6, "asymmetry": 0.19, "isotope": "17O", "quadrupole_coupling_size_MHz": 9.04, "highest_NQR_line_MHz": 2.69}}}, "structure": {"cell": {"a": 6.228, "b": 6.315, "c": 8.572, "alpha": 96.5, "beta": 102.39, "gamma": 103.5}, "sites": [["K", "1a", 0, 0, 0], ["K", "1b", 0, 0, 0.5], ["Mn", "2i", 0.3819, 0.693, 0.2251], ["As", "2i", 0.166, 0.4714, 0.8051], ["As", "2i", 0.4819, 0.2441, 0.3333], ["O", "2i", 0.0972, 0.6952, 0.2811], ["O", "2i", 0.2024, 0.6533, 0.9679], ["O", "2i", 0.2296, 0.6193, 0.6483], ["O", "2i", 0.3208, 0.3799, 0.2192], ["O", "2i", 0.3229, 0.2859, 0.8189], ["O", "2i", 0.429, 1.0016, 0.2116], ["O", "2i", 0.4355, 0.2332, 0.5149]], "relaxed_in": "r²SCAN+U (U = 1.7 eV on Mn)", "starting_structure": "a guess, made by putting other elements into another crystal's structure, and relaxing or resizing it with learned potentials"}, "ground_state": {"method": "r²SCAN+U", "program": "dft", "energy_above_hull_meV_per_atom": 0, "magnetic_order": "antiferromagnetic"}, "notes_on_the_results": {"notes": ["By Löwdin's projections, As1's p orbital along the axis of Vzz holds 0.67 electrons, and the two across it 0.66 each on average; As2's p orbital along the axis of Vzz holds 0.67 electrons, and the two across it 0.66 each on average. These counts move charge from anions to cations, so they compare only between sites with like neighbours, and to about 0.03 electron. In our tests an imbalance of under 0.2 electron followed the gradient poorly.", "Where the asymmetry is near 1, Vzz's sign and axis say little.", "The remaining notes are on the crystal's structure and ground state.", "The electrons with a U may settle in several states, and this is the lowest that a search found in this cell."]}, "run_times": {"this_property": ["r²SCAN+U single point with electric field gradients (22 atoms, 120 k-points, spin-polarised): 1.9 min on 16 vCPUs (Intel Xeon).", "r²SCAN+U single point (22 atoms, 120 k-points, spin-polarised): 65 s on 16 vCPUs (AMD EPYC).", "Together these used 48 vCPU-minutes."]}}